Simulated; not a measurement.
{"material": "amorphous SiO₂/largely crystalline HfO₂ with an oxide layer of Bi, at 3.6×10¹⁴ cations/cm²", "family": "thinner and thicker dipole layers between amorphous silica and largely crystalline hafnia", "design": {"dopant": "Bi", "codopant": null, "share": 50, "cations": 4}, "added_cations_1e14_per_cm2": {"Bi": 3.63}, "method": "Learned potentials made this structure. NEP89 quenched the two films, and PET-MAD relaxed them, and then, with every mass set to 25 u, melted the middle of the stack at 5000 K, held it at 3200 K for 4.5 ps, cooled it to 1400 K in 9 ps and then to 100 K, and relaxed it. r²SCAN in our DFT code at 500 eV (PAW, Γ point, dipole correction) then relaxed it for up to 12 steps, towards 0.12 eV/Å. Atoms tagged 0 stayed where the potentials put them, and those tagged 2 moved as one body. The undoped stacks' and crystalline oxides' values were calculated beforehand in our DFT code, with the same PAW files. A threshold shift is the vacuum step of a blank, which is the same stack with a layer of HfO₂, less this stack's. The blank's layer has as many cations as this one. What HSE06 adds to the blank is taken from a blank with eight. No cell was tested for whether bonds still join the silica to the hafnia.", "check_against_measurements": {"summary": "At these doses this method failed its check, on La, Al and Y. With 4 cations their shifts from the blank were 0.165 V off (root mean square), where predicting no shift gives 0.166, and with 12 they were 0.37 V off, against 0.29. From the stack with no layer, which wasn't the check's zero, they were 0.05 and 0.20 V off. At both doses the three came out in the measured order, and differences between them were 0.04 and 0.31 V off, against 0.26 and 0.47 for predicting none. The measured values were interpolated or scaled from other doses. The other elements, and the gap, thickness and energy, are unchecked.", "properties": {}}, "limits": "There is no silicon channel, gate metal or fixed charge, and the layer was put at the interface by hand. The potentials have no explicit long-range electrostatics. PET-MAD's energies favour large dipoles more than r²SCAN's do, so it probably exaggerates differences between layers. The slab's free faces can set its gap. The melt's height is fixed by an assumed volume for each oxide, which the added thickness mostly repeats.", "zero_of_the_shifts": "The blank only adds HfO₂ to HfO₂, which should shift nothing, yet its vacuum step lies 0.21 ± 0.05 V from that of the stack with no layer, for an unknown cause. So the zero of these shifts is unsure by about that much, and those from the blank were mostly more negative than the measured ones.", "cells": 128, "threshold_shift_V": {"mean": -0.483, "standard_error": 0.069}, "added_thickness_angstrom": {"mean": 1.604, "standard_error": 0.023}, "slab_gap_r2SCAN_plus_HSE06_opening_eV": {"mean": 4.442, "standard_error": 0.065}, "energy_per_cation_from_crystalline_oxide_eV": {"mean": -0.541, "standard_error": 0.066}, "single_cells_shifts_V": [-0.62, -0.22, 0.32, 0.09, -0.52, -1.26, -0.61, 0.47, -0.67, -0.55, -0.29, -1.02, -1.17, -1.22, -0.38, -0.64, -2.04, -0.23, 0.58, -0.61, -0.76, -1.0, -2.29, 0.69, -0.12, 0.44, -0.17, -0.66, -0.6, -2.8, -0.5, -0.18, -0.24, 0.66, -0.88, 0.93, 0.01, 0.38, -0.48, -0.97, 1.0, -0.96, -1.36, -0.32, -0.79, -0.88, 1.59, -0.14, -0.78, -1.08, -0.93, -1.11, 0.14, -0.83, -0.13, -0.26, -1.64, -0.75, -0.75, -0.67, -1.31, -0.82, -0.46, -0.66, 0.33, -1.65, -0.55, -0.37, -1.5, -1.66, -0.36, 0.04, 0.24, -0.26, -0.46, -0.54, 0.63, -1.24, -0.32, -0.72, 0.61, -1.42, 0.04, -0.42, -0.48, -0.03, 0.77, -0.89, 0.14, -0.05, 1.18, -0.74, -1.06, 0.04, -0.19, -0.49, -1.96, -0.08, -2.12, -0.28, -0.4, -1.46, 0.64, 0.68, -0.48, -1.39, -1.38, -2.25, -1.16, 0.2, -0.34, -1.77, -0.45, 0.58, -0.04, 0.26, -0.47, 0.01, 1.09, -0.49, 0.07, -1.7, -0.8, -0.73, -0.16, -1.81, 0.19, 0.59], "report": "Means over 128 cells, each ± its standard error. Learned potentials melted, quenched and relaxed them, and r²SCAN relaxed their middles further.\nThreshold shift from the blank: −0.48 ± 0.07 V. Single cells scatter by 0.78 V, with quartiles of −0.90, −0.48 and +0.01 V.\nThat is a dipole of −0.35 ± 0.05 D for each added cation, counted positive where the hafnia's side is positive.\nFrom the stack with no layer, the shift would be −0.27 ± 0.08 V. At this dose that zero came nearer the measurements, on the three elements that were compared.\nFormal ionic charges on the same atoms, with no electronic screening, would give −4.53 ± 0.42 V from the blank.\nIn 4 of the cells, HSE06 at fixed atoms moves the shift by −0.02 ± 0.01 V. That isn't included.\nNo measured shift was compared for Bi.\nBi: effective coordination number 3.6, with Bi–O bonds of 2.18 Å. Of its oxygens, 41% also bind Si and 66% Hf. Its depths have a standard deviation of 1.6 Å.\nAgainst the stack with no layer, Si–O–Si bridges change by −0.7 ± 0.2 a cell, and oxygens on just one Si by +1.6 ± 0.4. Against the blank, whose HfO₂ itself opens about two bridges, they change by +0.8 ± 0.2 and −1.5 ± 0.4.\nThickness added to the stack with no layer: +1.60 ± 0.02 Å. The melt was held 1.55 Å taller, by an assumed 42.7 Å³ for each added cation with its oxygen, so this thickness mostly repeats an input.\nGap of the whole slab: 4.44 ± 0.07 eV, against 5.13 in the blank. It is r²SCAN's mean of 3.48 eV, plus the 0.96 eV that HSE06 adds in 4 of the cells.\nIn r²SCAN the highest filled state lies 90% on O, 5% on Bi, with 28% in the two unmelted outer layers. In r²SCAN the lowest empty state lies 44% on O, 43% on Bi, 10% on Hf, with 8% in the two unmelted outer layers. A state's shares are as our DFT code divides it among the atoms, and another division would give other shares.\nEnergy to take in a cation from Bi₂O₃ (space group 14, relaxed in r²SCAN in VASP): −0.54 ± 0.07 eV. It includes what the fast quench leaves in the glass.\nThe blank's layer has as many cations as this one. What HSE06 adds to the blank is taken from a blank with eight. No cell was tested for whether bonds still join the silica to the hafnia.\nr²SCAN's root mean square force on the melted atoms was 0.18 eV/Å before it relaxed them. The largest force left in a cell has a median of 0.10 eV/Å, and is at most 1.50.", "run_times": ["melt and quench of 2 cells with the learned potential PET-MAD, 64 runs (154 atoms): 1,754 to 5,091 s each on 4 vCPUs (AMD EPYC, Intel Xeon).", "r²SCAN relaxation in our DFT code, 128 runs (154 atoms): 95 to 1,143 s each on 16 vCPUs (AMD EPYC, Intel Xeon).", "HSE06 single point in our DFT code, 4 runs (154 atoms): 344 to 1,081 s each on 16 vCPUs (AMD EPYC, Intel Xeon)."]}